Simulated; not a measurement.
{"formula": "CsRb2WCl8", "space_group": "P-1", "property": "effective masses", "method": {"name": "r²SCAN+U+rVV10 without spin–orbit coupling or phonons, as the bare bands' conductivity masses, averaged over each edge's carriers at 300 K", "program": "The DFT code and BoltzTraP2 26.3.1"}, "notes": ["A carrier's mass is the harmonic mean over directions.", "The distance to the next band is the least at one k-point, among the states within 0.1 eV of the edge.", "Spin–orbit coupling on its heavy atoms can change the masses markedly.", "The moments are held in their order, which a real crystal may have lost at 300 K. Another order, even of nearly the same energy, can halve or double a heavy mass.", "Values are capped at 50 mₑ. A heavier mass is only rough, and the interpolation's noise can make it far too light.", "These masses can depend strongly on the U, and with the same U two codes differed by a quarter in one of our tests. Real carriers in such a crystal may hop as small polarons, which are left out.", "The remaining notes are on the crystal's structure and ground state.", "The magnetic orders were compared without spin–orbit coupling, which is strong on W, and can change which is lowest.", "r²SCAN+U+rVV10 can choose the wrong magnetic order, or give one to a crystal that really has none.", "A U can give moments to a compound with one d electron that really has none, as it does the metal SrVO₃, and VO₂, whose ions really pair.", "With a U, an order of the d orbitals can distort a crystal far more than it really does."], "caution": "Some of these results are doubtful; see the notes after them.", "structure": {"cell": {"a": 5.665, "b": 6.857, "c": 9.808, "alpha": 84.46, "beta": 84.9, "gamma": 78.27}, "sites": [["Cs", "1a", 0, 0, 0], ["Rb", "2i", 0.2274, 0.4672, 0.2189], ["W", "1b", 0, 0, 0.5], ["Cl", "2i", 0.1739, 0.2588, 0.5537], ["Cl", "2i", 0.2491, 0.778, 0.6491], ["Cl", "2i", 0.2896, 0.9386, 0.3132], ["Cl", "2i", 0.3069, 0.3567, 0.9101]], "relaxed_in": "r²SCAN+U+rVV10 (U = 3 eV on W)", "starting_structure": "a calculated one from the Alexandria database"}, "values": {"electron_mass_mₑ": 4.1, "electron_masses_by_direction_mₑ": {"at 3° from b": 1.6, "at 5° from the normal to the bc plane": 11, "normal to the ab plane": "over 50"}, "electron_density_of_states_mass_mₑ": 4.9, "effective_density_of_conduction_states_at_300_K_per_cm3": 2.8e+20, "distance_to_the_next_conduction_band_of_its_spin_eV": 0.02, "hole_mass_mₑ": 6.3, "hole_masses_by_direction_mₑ": {"along [110]": 2.5, "at 13° from [1−1−1]": 15, "at 7° from [1−11]": "over 50"}, "hole_density_of_states_mass_mₑ": 9.8, "effective_density_of_valence_states_at_300_K_per_cm3": 7.7e+20, "distance_to_the_next_valence_band_of_its_spin_eV": 0.0}, "ground_state": {"method": "r²SCAN+U+rVV10", "program": "dft", "energy_above_hull_meV_per_atom": 86, "magnetic_order": "antiferromagnetic"}, "notes_on_the_results": {"notes": ["Electrons: 1.56 mₑ at 3° from b, 10.9 at 5° from the normal to the bc plane and over 360 normal to the ab plane, with a harmonic mean of 4.07. Their density-of-states mass, with all bands and valleys, is 4.95 mₑ. At the edge's own wavevector, the next band of its spin lies 0.12 eV higher. Among the states within 0.1 eV of the edge, that vertical distance falls to about 0.02 eV.", "Holes: 2.53 mₑ along [110], 14.6 at 13° from [1−1−1] and 92 at 7° from [1−11], with a harmonic mean of 6.31. Their density-of-states mass, with all bands and valleys, is 9.77 mₑ. At the edge's own wavevector, the next band of its spin lies 0.10 eV lower. Among the states within 0.1 eV of the edge, that vertical distance falls to zero.", "The magnetic cell is twice as large as the crystal's primitive cell. That folds the bands, so the next band can be the same one, brought from another wavevector.", "The remaining notes are on the crystal's structure and ground state.", "The crystal's relaxation began in space group P2/m with 12 atoms in the primitive cell, and didn't keep that symmetry.", "The gap in r²SCAN+U+rVV10 may be too narrow, but a U on Mo or W can also open a gap in a crystal that is really a metal."], "on_the_method": {"known_error": "We have no test on magnets or on bands as narrow as its electrons' and holes', whose masses depend strongly on the functional and the U, and whose real carriers often hop as small polarons."}}, "run_times": {"this_property": ["r²SCAN+U+rVV10 single point with band energies, 5 runs (24 atoms, 60 k-points, spin-polarised): from 55 s (bands at 38 k-points) to 4.6 min (bands at 284 k-points) on 16 vCPUs, summing to 14 min.", "BoltzTraP2, band interpolation and Boltzmann transport (24 atoms, 22 bands, 563 irreducible k-points): 12 s on 4 vCPUs (AMD EPYC).", "Together these used 3.7 vCPU-hours."]}}